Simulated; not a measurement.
{"formula": "CuInHfTe2S", "space_group": "Cmcm", "property": "orbital make-up of the electronic states", "method": {"name": "r²SCAN, with Löwdin's projections of the states", "program": "our DFT code", "known_error": "In our tests on 61 crystals, our DFT code and VASP agreed within 0.05 eV on a centre and 1 point on a share nine times in ten, but another choice of orbitals often changes a share by 10 to 60% of itself, and typically moves a centre by 0.1 eV, or by 0.3 for an early metal's d and 0.7 for a metal's p."}, "notes": ["Our DFT code projects the states on free atoms' orbitals, made orthogonal by Löwdin's method, and our own script averages over energy, so counts and shares are approximate.", "A shell's centre is the mean energy of the middle 80% of its filled states, over all its element's atoms, and its marks are the means around their 10% and 90% points. Its count includes its share of the bonds, so a formally empty shell has one too.", "Energies are from the valence-band top, and states are counted down to −12 eV, or −17 for In 5s, In 5p, Hf 5d, Te 5s, Te 5p and S 3p. A shell may have gaps between its marks, so its centre is a mean and needn't be a level. Weight in a distant band can pull a mark far out, and the centre too.", "The shares of the highest filled and the lowest empty state are means over any states that are degenerate with them. Those within 0.3 eV can differ, since a flatter band nearby can outweigh that state.", "The rest of the states lies in shells that aren't named, such as most elements' outer s, or in no orbital, as between the atoms. Most metals' empty p shells aren't projected on, so their neighbours' counts and shares take in part of that weight.", "These states are calculated without spin–orbit coupling, which would split Hf 5d, In 5p and Te 5p.", "The remaining notes are on the crystal's structure and ground state.", "r²SCAN puts Cu's and Ag's filled d levels too high, so such a compound's gap is typically 0.6 to 1.1 eV too narrow, and can close."], "structure": {"cell": {"a": 3.958, "b": 15.112, "c": 10.024}, "sites": [["Cu", "4c", 0, 0.4738, 0.25], ["In", "4c", 0, 0.7195, 0.25], ["Hf", "4a", 0, 0, 0], ["Te", "8f", 0, 0.3645, 0.0514], ["S", "4c", 0, 0.0541, 0.25]], "relaxed_in": "r²SCAN", "starting_structure": "a calculated one from the Open Quantum Materials Database"}, "values": {"filled_shells": {"Cu 3d": {"electrons_per_atom": 9.7, "centre_eV": -2.8, "lower_mark_eV": -4.2, "upper_mark_eV": -1.4}, "In 5s": {"electrons_per_atom": 1.8, "centre_eV": -3.76, "lower_mark_eV": -6.4, "upper_mark_eV": -1.0}, "In 5p": {"electrons_per_atom": 1.1, "centre_eV": null, "lower_mark_eV": null, "upper_mark_eV": -1.4}, "Hf 5d": {"electrons_per_atom": 2.9, "centre_eV": null, "lower_mark_eV": null, "upper_mark_eV": -1.1}, "Te 5s": {"electrons_per_atom": 1.7, "centre_eV": -11.46, "lower_mark_eV": -12.0, "upper_mark_eV": -7.9}, "Te 5p": {"electrons_per_atom": 4.4, "centre_eV": -2.94, "lower_mark_eV": -5.3, "upper_mark_eV": -0.9}, "S 3p": {"electrons_per_atom": 4.8, "centre_eV": -4.29, "lower_mark_eV": -6.1, "upper_mark_eV": -1.3}}, "shares_within_0.3_eV_of_the_valence_band_top_percent": {"Te 5p": 50, "S 3p": 17, "Cu 3d": 16, "In 5s": 8, "Hf 5d": 5, "In 5p": 1, "the rest": 2}, "shares_within_0.3_eV_of_the_conduction_band_bottom_percent": {"Hf 5d": 72, "Te 5p": 12, "In 5p": 3, "Cu 3d": 2, "In 5s": 1, "S 3p": 1, "Te 5s": 1, "the rest": 7}, "shares_of_the_highest_filled_state_percent": {"Te 5p": 62, "S 3p": 18, "Cu 3d": 17, "In 5p": 2, "the rest": 1}, "shares_of_the_lowest_empty_state_percent": {"Hf 5d": 84, "In 5p": 6, "Te 5p": 5, "Cu 3d": 1, "the rest": 4}}, "ground_state": {"method": "r²SCAN", "program": "our DFT code", "energy_above_hull_meV_per_atom": 118, "magnetic_order": "none"}, "notes_on_the_results": {"notes": ["Part of In 5p lies far down, among the s bands, which pull its lower mark down to −12.3 eV, and can pull its centre too, which comes out at −5.24 eV, so neither is given as a value.", "Part of Hf 5d lies far down, among the s bands, which pull its lower mark down to −9.4 eV, and can pull its centre too, which comes out at −3.50 eV, so neither is given as a value."]}, "run_times": {"this_property": ["Our DFT code, r²SCAN single point with density of states (12 atoms, 192 k-points, 1,350-point k-mesh for the density of states): 52 s on 16 vCPUs (AMD EPYC)."]}}